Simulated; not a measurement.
{"formula": "Fr2RaNb2O7", "space_group": "C2/m", "property": "refractive index and optical absorption", "method": {"name": "r²SCAN by independent particles, moved to HSE06's gap, without excitons, local fields, phonons or spin–orbit coupling", "program": "dft", "known_error": "In our tests on 54 crystals with direct gaps over 1.2 eV, it missed the refractive index measured below the gap by 3% on average, while Abbe numbers were about a quarter too high, and absorption near the edge was often only half the measured."}, "notes": ["The onsets share the error of HSE06's gap. In our tests on 25 oxides of early transition metals to which it gave 2 to 4 eV, HSE06 missed the measured gap, mostly an edge of absorption, by 0.4 eV on average, and was usually too wide.", "The remaining notes are on the crystal's structure and ground state.", "Nearly all the compounds of Fr and Ra from which the hull is built are copies of like elements' compounds, so a missing competing phase is likelier than usual.", "The gap in r²SCAN is typically 20 to 30% too narrow, by our tests."], "caution": "Some of these results are doubtful; see the notes after them.", "values": {"refractive_index_at_long_wavelengths": 2.05, "electronic_permittivity": 4.21, "refractive_index_at_589_nm": 2.1, "refractive_index_at_589_nm_by_polarisation": {"nearly perpendicular to the bc plane": 2.04, "along b": 2.11, "at 9° from c": 2.17}, "birefringence_at_long_wavelengths": 0.116, "birefringence_at_589_nm": 0.127, "abbe_number": 29, "onset_of_direct_absorption_at_1_per_μm_eV": 4.54, "onset_above_band_gap_eV": 0.78, "onset_of_direct_absorption_at_10_per_μm_eV": 5.06, "direct_absorption_at_589_nm_per_μm": 0, "efficiency_of_an_ideal_solar_cell_0.5_μm_thick_by_direct_absorption_percent": 0.0}, "structure": {"cell": {"a": 5.88, "b": 5.856, "c": 12.716, "beta": 103.11}, "sites": [["Fr", "4i", 0.191, 0, 0.377], ["Ra", "2a", 0, 0, 0], ["Nb", "4i", 0.3888, 0, 0.8258], ["O", "2b", 0, 0.5, 0], ["O", "4i", 0.3485, 0, 0.6788], ["O", "8j", 0.178, 0.2454, 0.836]], "relaxed_in": "r²SCAN", "starting_structure": "a guess, made by putting other elements into another crystal's structure, with its cell estimated from like compounds, by learned potentials and a fit to DFT's volumes"}, "ground_state": {"method": "r²SCAN", "program": "dft", "energy_above_hull_meV_per_atom": 13, "magnetic_order": "none"}, "notes_on_the_results": {"notes": ["Every transition is moved up by 0.98 eV, which makes the least direct gap 4.13 eV, as in HSE06. The band gap in HSE06 is 3.76 eV, and without phonons nothing is absorbed between the two.", "The transition across r²SCAN's least direct gap, at Γ, is forbidden or nearly so: its Kane energy 2|p|²/m is under 0.01 eV. The first transition at that point whose mean Kane energy is 1 eV or more lies 0.96 eV higher.", "Direct absorption that is under 1 per μm, but can still matter in a thick piece, begins at the least direct gap of 4.13 eV.", "Some polarisation reaches 1 per μm at 4.24 eV, and at 4.86 eV all of them do, a spread of 0.62 eV. The first polarisation lies along b and the last perpendicular to the bc plane, 90° apart. In between, the strongest absorption falls back to 1.3 per μm, at 4.79 eV.", "Up to 11 eV, the mean ε₂, smoothed by 0.1 eV, has peaks of 6.6 at 6.6 eV and 4.2 at 10.0 eV.", "Spin–orbit coupling, which is left out, narrows the least direct gap by 0.18 eV, and may move the onsets by as much."]}, "run_times": {"this_property": ["HSE06 single point with band energies (12 atoms, 48 k-points, bands at 3 k-points): 21 s on 16 vCPUs (AMD EPYC).", "r²SCAN single point with independent-particle optics, 2 runs (12 atoms, 98 k-points): 51 s (1 k-point for the optics, 37 empty bands) and 17 min (58 empty bands, k·p interpolation between the k-points) on 4 vCPUs (Intel Xeon).", "Together these used 77 vCPU-minutes."]}}